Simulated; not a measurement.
{"material": "amorphous Hf₃₉La₃₅Zr₂₆ oxynitride with 43% N", "family": "amorphous high-κ oxides", "design": {"base": "La", "second": "Zr", "second_percent": 26, "third": "Hf", "third_percent": 39, "fourth": null, "fourth_percent": 0, "nitrogen": 43}, "nominal_atomic_percent": {"Hf": 15.59, "La": 13.99, "N": 25.81, "O": 34.22, "Zr": 10.39}, "method": "One cell of this glass, which learned potentials quenched from the melt and DFT then relaxed. One cell's values scatter about the glass's. Springs kept the hot anions from pairing. So fast a quench leaves more disorder than a real glass has, and the composition may really crystallise or unmix. VASP then calculated the cells in r²SCAN+rVV10 at one k-point, without spin. A cell counts as relaxed if no force is over 0.15 eV/Å. A learned potential proposes how the ions follow a strain or a field, and directions in which it slides are pinned. That can leave one cell's modulus a fifth too high. The moduli are Voigt's averages, an upper bound. Neighbours are counted within 1.32 times the cation's usual distance to its three nearest anions, and their means are over the cations. The mean bond length averages each kind of bond's median. The formation energy is from the elements' crystals and molecules, whose runs had their own cutoff and k-meshes, with no correction. The electrons' responses are plain r²SCAN's. The spectrum is of independent electrons on a finer mesh, with the empty bands raised by HSE06's shift. Tauc's line is fitted where α is 30,000 to 200,000 per cm, and no gap is given where it ends well below the cells' lowest transitions. The index is at 633 nm, from ε∞ in a finite field, with that spectrum's dispersion.", "check_against_measurements": {"summary": "Against measurements on dense films and bulk glasses of oxides and oxynitrides, this method's mean error, and its root-mean-square error in a change, were: density 1% low and 5% (45 cases); Young's modulus 18% low and 21% (29 cases); index 1% high and 3% (34 cases); dielectric constant κ 3% low and 37% (76 cases); Tauc gap 13% low and 23% (31 cases, and 1 with no value). Over amorphous materials of all sorts, they were 1% high and 2% for 50 bond lengths, and 1% high and 13% for 53 coordination numbers. No formation energy or thermal conductivity was compared.", "properties": {"density": {"bar": "met", "least_change_taken_as_resolved": "12%"}, "Young's modulus": {"bar": "missed, with an error in a change of 21% (23% among films), against a bar of 11% and 64% for predicting no change", "least_change_taken_as_resolved": "26%"}, "refractive index": {"bar": "missed, with an error in a change of 4.1% among films, against a bar of 3.5% and 19% for predicting no change", "least_change_taken_as_resolved": "7%"}, "dielectric constant κ": {"bar": "missed, with an error in a change of 37% (45% among films), against a bar of 15% and 90% for predicting no change", "least_change_taken_as_resolved": "57%"}, "Tauc gap": {"bar": "missed, with an error in a change of 23%, against a bar of 9% and 39% for predicting no change", "least_change_taken_as_resolved": "26%"}, "mean bond length": {"bar": "missed, with an error in a change of 2.7% among films, against a bar of 2% and 22% for predicting no change", "least_change_taken_as_resolved": "4%"}, "mean coordination number": {"bar": "missed, with an error in a change of 13% (15% among films), against a bar of 10% and 69% for predicting no change", "least_change_taken_as_resolved": "17%"}}}, "known_limit": "In the comparison with measurements, five of nine films with much La or Zr had a calculated κ of 1.6 to 1.8 times the measured one, though two of LaLuO₃ had a third too little. So a rise in κ that comes from adding either may not be real.", "atoms_in_the_cell": {"Hf": 16, "La": 14, "N": 26, "O": 34, "Zr": 10}, "density_g_per_cm3": 7.52, "youngs_modulus_gpa": 117.528, "mean_coordination": 5.825, "mean_bond_length_angstrom": 2.264, "formation_energy_ev_per_atom": -2.819, "static_dielectric_constant": 26.724, "refractive_index": 2.43, "tauc_gap_ev": 3.218, "bulk_modulus_gpa": 103.197, "shear_modulus_gpa": 44.852, "electronic_dielectric_constant": 5.534, "hse06_gap_between_levels_at_gamma_ev": 3.364, "failures": [], "structure_from_the_learned_potential": {"cubic_cell_side_angstrom": 11.354, "positions_angstrom": {"Hf": [[9.114, 7.147, 1.984], [5.228, 11.043, 7.23], [5.76, 2.26, 3.461], [4.949, 4.776, 9.538], [2.143, 3.631, 4.643], [7.898, 6.326, 10.557], [7.461, 2.741, 6.74], [7.118, 5.9, 7.455], [8.012, 0.415, 8.838], [8.369, 3.302, 9.964], [2.59, 2.213, 8.633], [10.129, 6.01, 7.188], [4.676, 4.252, 6.254], [4.123, 6.754, 4.178], [7.052, 8.776, 8.641], [9.782, 9.321, 6.734]], "La": [[10.941, 2.044, 6.752], [7.648, 5.011, 4.222], [7.778, 0.06, 1.198], [4.951, 0.742, 10.548], [0.287, 6.152, 4.008], [5.638, 8.105, 0.959], [2.117, 7.424, 9.818], [9.71, 2.998, 2.392], [11.288, 1.201, 10.733], [10.1, 9.148, 10.592], [2.886, 2.426, 1.58], [2.057, 9.998, 1.262], [1.484, 8.871, 5.591], [6.975, 8.526, 5.0]], "N": [[5.744, 6.247, 5.861], [3.645, 0.375, 8.479], [9.874, 6.721, 0.011], [3.019, 5.399, 5.416], [6.962, 0.755, 6.816], [6.11, 3.337, 5.157], [6.648, 0.384, 3.581], [5.253, 8.464, 3.278], [6.777, 4.464, 10.649], [3.624, 2.492, 4.007], [5.748, 9.063, 7.049], [6.126, 6.815, 9.033], [0.834, 1.021, 8.648], [3.491, 5.855, 8.391], [9.444, 0.57, 2.9], [9.069, 5.225, 9.103], [7.26, 6.318, 1.249], [2.793, 3.128, 6.844], [8.886, 2.277, 8.265], [0.133, 4.757, 6.142], [6.26, 10.684, 9.17], [3.231, 0.103, 2.686], [10.027, 3.359, 11.235], [8.415, 7.615, 7.216], [7.349, 3.354, 2.493], [6.07, 4.033, 7.85]], "O": [[4.66, 5.526, 2.608], [1.279, 9.606, 10.206], [8.778, 9.212, 1.647], [1.319, 5.709, 0.081], [9.105, 9.712, 4.71], [1.164, 3.751, 9.088], [8.899, 2.408, 5.176], [9.831, 5.255, 2.882], [1.786, 10.986, 6.277], [4.25, 5.239, 0.125], [2.198, 0.855, 0.088], [2.386, 7.125, 3.116], [8.845, 9.891, 8.473], [11.195, 10.441, 1.038], [5.077, 2.52, 1.443], [7.694, 8.394, 10.574], [0.909, 1.998, 4.623], [10.793, 7.53, 5.899], [3.587, 8.168, 5.513], [8.548, 4.811, 6.414], [0.152, 9.355, 7.668], [0.964, 10.301, 3.719], [4.328, 11.103, 5.238], [10.858, 7.967, 2.809], [0.299, 6.272, 8.611], [3.23, 7.829, 0.563], [4.016, 2.953, 9.895], [5.562, 10.47, 1.134], [2.876, 8.703, 8.007], [9.284, 11.346, 10.563], [8.223, 7.145, 3.824], [7.218, 1.584, 10.452], [9.834, 0.036, 6.383], [1.738, 4.4, 2.728]], "Zr": [[6.098, 4.53, 1.207], [1.803, 10.593, 8.377], [10.424, 10.046, 2.914], [2.792, 5.961, 1.437], [2.497, 0.583, 4.567], [1.754, 4.915, 7.481], [4.382, 7.502, 7.269], [10.867, 5.143, 10.402], [8.477, 0.454, 4.758], [4.965, 10.532, 3.271]]}}, "structure_relaxed_by_dft": {"cubic_cell_side_angstrom": 11.35, "positions_angstrom": {"Hf": [[9.148, 7.14, 1.985], [5.221, 11.039, 7.229], [5.765, 2.241, 3.464], [4.937, 4.791, 9.526], [2.14, 3.62, 4.613], [7.899, 6.329, 10.575], [7.485, 2.753, 6.72], [7.134, 5.882, 7.466], [8.046, 0.409, 8.801], [8.369, 3.306, 9.956], [2.592, 2.234, 8.647], [10.137, 5.981, 7.176], [4.69, 4.249, 6.218], [4.106, 6.768, 4.159], [7.04, 8.768, 8.655], [9.776, 9.294, 6.771]], "La": [[10.958, 1.994, 6.753], [7.635, 5.046, 4.177], [7.791, 0.057, 1.198], [4.969, 0.757, 10.533], [0.31, 6.163, 4.025], [5.642, 8.087, 0.957], [2.092, 7.421, 9.781], [9.722, 2.986, 2.441], [11.305, 1.219, 10.761], [10.101, 9.159, 10.602], [2.892, 2.408, 1.57], [2.078, 9.975, 1.238], [1.497, 8.883, 5.643], [6.977, 8.544, 5.005]], "N": [[5.721, 6.233, 5.85], [3.631, 0.381, 8.486], [9.869, 6.738, 11.342], [2.956, 5.414, 5.403], [6.952, 0.757, 6.765], [6.121, 3.35, 5.127], [6.645, 0.351, 3.593], [5.232, 8.464, 3.276], [6.759, 4.467, 10.638], [3.629, 2.478, 4.022], [5.751, 9.061, 7.044], [6.094, 6.807, 9.028], [0.819, 1.04, 8.676], [3.463, 5.881, 8.391], [9.443, 0.569, 2.917], [9.046, 5.223, 9.082], [7.279, 6.294, 1.269], [2.788, 3.125, 6.839], [8.878, 2.293, 8.246], [0.104, 4.738, 6.144], [6.269, 10.702, 9.133], [3.227, 0.103, 2.668], [10.03, 3.357, 11.231], [8.388, 7.618, 7.221], [7.369, 3.311, 2.481], [6.043, 4.022, 7.819]], "O": [[4.68, 5.546, 2.601], [1.272, 9.608, 10.214], [8.81, 9.215, 1.641], [1.299, 5.736, 0.077], [9.137, 9.729, 4.744], [1.176, 3.763, 9.105], [8.908, 2.397, 5.165], [9.843, 5.275, 2.891], [1.719, 11.027, 6.303], [4.235, 5.204, 0.124], [2.246, 0.838, 0.067], [2.388, 7.125, 3.083], [8.831, 9.849, 8.509], [11.212, 10.456, 1.054], [5.084, 2.502, 1.458], [7.65, 8.387, 10.602], [0.896, 1.996, 4.596], [10.801, 7.528, 5.916], [3.576, 8.152, 5.518], [8.526, 4.807, 6.388], [0.149, 9.337, 7.711], [0.966, 10.316, 3.758], [4.285, 11.064, 5.238], [10.872, 7.969, 2.829], [0.292, 6.25, 8.595], [3.232, 7.821, 0.526], [4.043, 2.946, 9.883], [5.553, 10.452, 1.121], [2.873, 8.726, 7.981], [9.307, 0.011, 10.547], [8.208, 7.183, 3.811], [7.242, 1.579, 10.419], [9.744, 0.028, 6.508], [1.742, 4.382, 2.698]], "Zr": [[6.105, 4.514, 1.201], [1.793, 10.609, 8.403], [10.439, 10.044, 2.918], [2.787, 5.956, 1.411], [2.453, 0.557, 4.553], [1.769, 4.918, 7.435], [4.382, 7.512, 7.271], [10.888, 5.14, 10.383], [8.463, 0.44, 4.78], [4.955, 10.523, 3.248]]}}, "run_times": ["melt and quench on the learned potential PET-MAD-S 1.6 (with VASP's single points, to correct its pressure), 6 runs (100 to 103 atoms): 8,453 to 10,747 s each on 4 vCPUs (AMD EPYC).", "r²SCAN+rVV10 relaxation in VASP, 6 runs (100 to 103 atoms): 526 to 2,606 s each on 16 vCPUs (AMD EPYC, Intel Xeon).", "r²SCAN response to a field in VASP, 4 runs (100 to 103 atoms): 1,921 to 6,575 s each on 16 vCPUs (AMD EPYC, Intel Xeon).", "r²SCAN+rVV10 force constants in VASP, 4 runs (100 to 103 atoms): 1,136 to 1,842 s each on 16 vCPUs (AMD EPYC).", "r²SCAN+rVV10 elastic constants in VASP, 6 runs (100 to 103 atoms): 1,141 to 2,738 s each on 16 vCPUs (AMD EPYC, Intel Xeon).", "HSE06 levels in VASP, 4 runs (100 to 103 atoms): 411 to 868 s each on 16 vCPUs (AMD EPYC, Intel Xeon).", "r²SCAN optical spectrum in VASP, 4 runs (100 to 103 atoms): 975 to 1,408 s each on 16 vCPUs (AMD EPYC, Intel Xeon)."]}